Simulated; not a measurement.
{"formula": "Er5Au2Sb", "space_group": "I4/mcm", "property": "optical response and colour of a metal", "method": {"name": "r²SCAN", "program": "our DFT code", "known_error": "In our tests on 21 metals, its reflectance near 633 nm missed the measured one by 4 percentage points in the median, but by 19 to 28 in copper, TiN and AuAl₂, and in an earlier test by 38 in VN."}, "notes": ["The spectrum is that of independent particles, without local fields or spin–orbit coupling. The free electrons' damping isn't calculated, but taken as 0.1 eV. The transitions between bands are smeared by 0.1 eV, and their lifetimes, which would smooth peaks and dips, are left out.", "A reflectance is a flat surface's at normal incidence, and the colour is that of its mirror reflection in daylight. They and ε are means over polarisations. The film is free-standing and has that mean ε, and the sunlight is AM1.5G. The sphere is far smaller than the wavelength, and a value for a range is a mean over photon energy.", "r²SCAN puts the filled d bands of Au too high, so any transitions from them begin too low, in a true metal by some tenths of an eV. The 4f electrons of Er are held in the core, so every transition from or to them is missing.", "The lowest plasmon is taken as the first energy at which ε₁ rises through zero with an ε₂ under 2, or under 5 if that zero is sharp. The strongest peak of energy loss can lie far higher. Over 8 eV ε₁ often grazes zero, so the plasmon can be many eV wide, and another zero could have counted. Its energy hasn't been tested against measurement.", "The remaining notes are on the crystal's structure and ground state.", "Er is calculated as trivalent, with its 4f electrons held in the core, so their moment and levels are left out. Its PAW file is pslibrary's, regenerated with an added f projector that was set by agreement with VASP.", "The ground state's values with spin–orbit coupling are our DFT code's without it, plus the changes that VASP finds in r²SCAN, since our DFT code can't add it with our PAW files that hold 4f electrons in the core."], "values": {"unscreened_plasma_energy_of_free_electrons_eV": 2.28, "least_unscreened_plasma_energy_over_polarisations_eV": 2.06, "polarisation_of_plasmon_and_onset": "along c", "lowest_plasmon_eV": 13.88, "interband_onset_eV": null, "reflectance_percent": {"450 nm": 41, "550 nm": 47, "633 nm": 54, "650 nm": 54}, "permittivity_at_633_nm": {"ε1": -3.4, "ε2": 14}, "interband_ε2": {"0.5 eV": 51, "0.75 eV": 39, "1 eV": 38, "1.25 eV": 31, "1.5 eV": 21, "2 eV": 13, "3 eV": 7.5, "5 eV": 7.5}, "plasmonic_quality_−ε1/ε2_at_633_nm": 0.25, "colour_CIELAB": {"L*": 75, "a*": 3, "b*": 8, "C*": 8}, "sunlight_absorbed_by_an_opaque_piece_percent": 46, "daylight_through_a_10_nm_film_percent": 37, "width_of_hyperbolic_range_eV": 0.0, "absorption_of_a_small_sphere_in_water_um2_per_um3": {"400 to 700 nm": 24, "700 to 1350 nm": 6.0}, "mean_interband_ε2_from_800_to_2500_nm": 35}, "structure": {"cell": {"a": 7.963, "c": 12.822}, "sites": [["Er", "4c", 0, 0, 0], ["Er", "16l", 0.1553, 0.6553, 0.1419], ["Au", "8h", 0.3624, 0.8624, 0], ["Sb", "4a", 0, 0, 0.25]], "relaxed_in": "r²SCAN", "starting_structure": "a calculated one from the Materials Project"}, "ground_state": {"method": "r²SCAN", "program": "our DFT code", "energy_above_hull_meV_per_atom": 10, "magnetic_order_without_4f_moments": "none"}, "notes_on_the_results": {"notes": ["The free electrons' plasma energy is 2.28 eV (2.1 across c and 2.7 along c). The plasmon is given for light polarised along c, where the crystal conducts best. That polarisation's ε₁ first rises through zero at 3.19 eV, but with an ε₂ of 5.5 that is too damped to count as a plasmon. The lowest zero that is sharp, or has little loss, is the plasmon at 13.88 eV.", "Up to 8 eV, the mean ε₂ of the transitions between bands has a local peak of 8.4 at 6.2 eV. For light polarised along c, the ε₂ of the transitions between bands is already over 1 at 0.3 eV, the lowest energy that is looked at, so no onset is given. A clear window, in which it stays under 1 just above the plasmon, is looked for only where the plasmon lies under 5 eV.", "The absorption of a small sphere of it in water has no strong, clear peak between 0.5 and 5 eV, but rises to 58 μm² per μm³ by 5 eV. The sphere's plasmon needs ε₁ near −3.5 and a small ε₂.", "From 2.32 eV to 3.18 eV, ε₁ is negative for one polarisation and positive for another, and that is the widest of several such stretches. But to count as hyperbolic it has to be larger in size than ε₂ in both, and no such range is 0.05 eV wide. Within that stretch it comes nearest at 3.00 eV, where ε is 2.1 + 8.2i across c and −1.5 + 6.0i along c."]}, "run_times": {"this_property": ["Our DFT code, r²SCAN single point with independent-particle optics (16 atoms, 144 k-points, 162 empty bands, k·p interpolation between the k-points): 55 min on 4 vCPUs (AMD EPYC)."]}}